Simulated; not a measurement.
{"formula": "AgInP2Se6", "space_group": "P-31c", "property": "point defect", "of": {"defect": "interstitial H"}, "method": {"name": "r²SCAN+rVV10 supercell at one k-point, searched from several starting structures in PBEsol, corrected for its size, and set against HSE06's band edges", "program": "VASP 6.6.1, with our DFT code for the band edges and the permittivity, and pydefect 0.10.1 for the correction", "known_error": "Hydrogen's levels were 0.07 eV from measured ones on average in eight semiconductors; formation energies were 0.5 eV off for Schottky and Frenkel pairs, nearly all in halides, and a like calculation of neutral oxygen vacancies was 0.8 eV off."}, "notes": ["Charges from +3 to −1 were calculated, in a supercell of 60 atoms whose images lie 11.2 Å apart. There, at one mean-value k-point, away from Γ, VASP relaxed 17 defect structures with PBEsol, and then, with r²SCAN+rVV10, the best at each charge that the defect held. A relaxation stops, often at its first step in the second functional, once it is predicted to gain under 4 meV more in the first or 8 meV in the second, and that gain is counted. One that runs out of steps may have up to 50 meV left. The size correction (after Kumagai and Oba) uses a static permittivity of 6.7 to 16.1 by axis.", "H₂ is taken as no richer than at 1000 K and 1 bar, and all else is at 0 K.", "Only its likeliest places were calculated, so a lower one may have been missed. Only the nearest neighbours are listed, so longer bonds may be left out.", "The remaining notes are on the crystal's structure and ground state.", "r²SCAN+rVV10 puts Cu's and Ag's filled d levels too high, so such a compound's gap is typically 0.6 to 1.1 eV too narrow, and can close."], "caution": "Some of these results are doubtful; see the notes after them.", "values": {"host_band_gap_eV": 1.45, "stable_charges": [1, -1], "transition_levels": [{"charges": "+1/-1", "above_valence_band_eV": 0.91, "below_conduction_band_eV": 0.54}], "formation_energy_with_fermi_level_at_valence_band_top_eV": {"+1": 0.68, "-1": 2.49}, "formation_energy_with_fermi_level_in_mid_gap_eV": 1.4, "growth_for_these_energies": {"favours_the_defect": "most", "chemical_potentials_from_elements_at_0_K_eV": {"H": -0.71}, "in_equilibrium_with": ["H₂ gas at 1000 K and 1 bar"]}}, "structure": {"cell": {"a": 6.492, "c": 13.416}, "sites": [["Ag", "2c", "1/3", "2/3", 0.25], ["In", "2a", 0, 0, 0.25], ["P", "4f", "1/3", "2/3", 0.6656], ["Se", "12i", 0.0159, 0.3373, 0.6183]], "relaxed_in": "r²SCAN+rVV10", "starting_structure": "a measured one from the Crystallography Open Database"}, "ground_state": {"method": "r²SCAN+rVV10", "program": "our DFT code", "energy_above_hull_meV_per_atom": 0, "magnetic_order": "none"}, "notes_on_the_results": {"notes": ["Aligned by the mean electrostatic potential, HSE06's valence-band top lies 0.35 eV below r²SCAN+rVV10's, and its conduction-band bottom 0.19 eV above r²SCAN+rVV10's, whose gap is 0.91 eV with the supercell's settings. Unless it is said below, a deep level stays put while those edges move, so its depth changes by that edge's shift.", "The level (+1/−1) takes more than one electron at once (negative U), and there the charge 0 lies 0.36 eV higher with its electron self-trapped (and its self-interaction taken out).", "At a charge of +1, it has 1 Se at 1.51 Å. At a charge of −1, it has 1 P at 1.40 Å.", "The following capture's numbers are only for information, and aren't settled, since one of its two states is never stable. At a charge of 0 the defect can capture a hole from the valence-band top, which frees 1.27 eV. The atoms then move, by 12.5 amu^½ Å in mass-weighted distance, and give 0.67 eV to phonons, so the emission peaks at 0.60 eV. Of that relaxation, 0.08 eV is the correction for the cell's size, mostly for the ions' polarisation beyond it. The motion and its forces are only those within the cell. By the forces that set off that motion, the phonons' mean energy is 20 meV, and so the Huang–Rhys factor is 33. That makes the band 0.28 eV wide at half its height in the cold, and 0.45 eV at 300 K. The two states' parabolas cross 0.13 eV up, which is the classical barrier to capture without light. Any error in HSE06's gap passes into these energies. This capture is at the level (+1/0), 1.27 eV above the valence-band top and 0.18 eV below the conduction-band bottom. That isn't among the levels above, since the state at a charge of 0 misses being stable by 0.36 eV where it comes nearest. In that state the electron traps itself. 29% of its orbital is on one Se, with 20% on one P and 13% on another Se, up to 4.3 Å away. The first Se's bond to H, of 1.51 Å, shortens by 0.02 Å, its bond to P, of 2.28 Å, lengthens by 0.37 Å, its bond to In, of 3.03 Å, shortens by 0.30 Å, and its bond to Ag, of 3.27 Å, shortens by 0.11 Å. The Se moves 0.33 Å relative to those neighbours.", "At a charge of −1 at least one starting structure didn't settle, or rearranged the whole cell, and is left out.", "With the Fermi level at the valence-band top, the formation energy is 1.95 eV at a charge of 0. By these runs that charge is never stable."]}, "run_times": {"this_property": ["Our DFT code, r²SCAN single point, 2 runs (20 atoms): 15 s (32 k-points) and 25 s (108 k-points) on 4 vCPUs (AMD EPYC).", "Our DFT code, r²SCAN single point with band energies, 5 runs (20 atoms, 75 k-points): from 8 s (bands at 15 k-points) to 16 s (bands at 55 k-points) on 16 vCPUs (AMD EPYC), summing to 51 s.", "Our DFT code, HSE06 single point with band energies (20 atoms, 48 k-points, bands at 2 k-points): 2.8 min on 32 vCPUs (AMD EPYC).", "Our DFT code, HSE06 single point (20 atoms, 48 k-points): 3.5 min on 16 vCPUs (AMD EPYC).", "Our DFT code, r²SCAN single point with band energies (20 atoms, 48 k-points, bands at 4 k-points): 24 s on 4 vCPUs (AMD EPYC).", "Our DFT code, r²SCAN DFPT Γ-point phonons, permittivity and Born charges with their ground state (20 atoms, 75 k-points, further k-points of its own for the field's response): 3.4 min on 16 vCPUs (AMD EPYC).", "pydefect, finite-size charge corrections, 26 runs: 2 to 6 s each on 4 vCPUs (AMD EPYC), summing to 70 s.", "Its runs, timed or not, include those on the perfect crystal, and any on an element, but not those behind its hull of competing phases."]}}